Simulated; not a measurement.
{"formula": "La2Rh", "space_group": "P-3m1", "property": "one free layer's structure and bands, and the energy to peel it off the crystal", "method": {"name": "r²SCAN+rVV10", "program": "dft", "known_error": "In our tests its exfoliation energies lay within the wide scatter of measurements for three crystals and 35% under the one measurement for a fourth, and of gapless layers only graphene has been compared, whose work function it put 0.3 eV too low."}, "notes": ["Energies are for each Å² that the layer has in the crystal.", "The layer's values leave out spin–orbit coupling.", "The layer was relaxed with about 14 Å of vacuum between its images, keeping its symmetry, and wasn't tested for distortions or unstable vibrations. Its cell is converged to about 0.3% by its stress, with any steps made between relaxations in fixed cells.", "The space group and the ground state are the bulk crystal's, as are the sizes of the errors in the later notes, though their warnings about the method hold for the layer too."], "caution": "Some of these results are doubtful; see the notes after them.", "structure": {"free_layer": {"layer_group_in_its_standard_setting": "p-3m1", "cell": {"a": 4.218, "b": 4.218, "gamma": 120.0}, "columns": ["element", "x", "y", "height_Å"], "atoms": [["La", 0.3333, 0.6667, -1.47], ["La", 0.6667, 0.3333, 1.47], ["Rh", 0.0, 0.0, 0.0]], "relaxed_in": "r²SCAN+rVV10"}, "bulk_crystal": {"cell": {"a": 4.151, "c": 6.623}, "sites": [["La", "2d", "1/3", "2/3", 0.233], ["Rh", "1a", 0, 0, 0]], "relaxed_in": "r²SCAN+rVV10", "starting_structure": "a calculated one from the Alexandria database"}}, "values": {"exfoliation_energy_meV_per_Å2": 55.0, "exfoliation_energy_meV_per_atom": 274, "exfoliation_energy_from_a_better_stacking_meV_per_Å2": 60.8, "layer_band_gap_eV": 0.0, "layer_states_at_fermi_level_per_eV_per_atom": 0.86, "layer_work_function_eV": 2.75, "layer_magnetic_order": "none", "layer_thickness_between_outermost_nuclei_Å": 2.94, "layer_strain_when_freed_percent": 1.6, "layer_spacing_in_the_crystal_Å": 6.62, "shortest_contact_between_layers_Å": 4.27}, "ground_state": {"method": "r²SCAN+rVV10", "program": "dft", "energy_above_hull_meV_per_atom": 73, "magnetic_order": "none"}, "notes_on_the_results": {"notes": ["Those differ slightly, which adds to the error of any difference between the runs, and can by itself fail a check.", "By an estimate from runs of rigid layers, the crystal would gain 5.7 meV/Å² by sliding its layers to another stacking.", "The shortest contact between the crystal's layers is La–La, which may be partly a chemical bond, unlike those in the van der Waals crystals of our tests.", "The remaining notes are on the crystal's structure and ground state.", "Another structure of this formula, one from Alexandria in space group R-3m, lies 37 meV per atom below the crystal."]}, "run_times": {"this_property": ["r²SCAN+rVV10 single point, 4 runs (3 atoms, 1,960 k-points): 21 to 46 s each on 4 vCPUs (Intel Xeon), summing to 2.1 min.", "r²SCAN+rVV10 single point (3 atoms, 1,960 k-points): 19 s on 16 vCPUs (AMD EPYC).", "r²SCAN+rVV10 single point, 4 runs (3 atoms, cell with vacuum): from 13 s (196 k-points) to 65 s (196 k-points, spin-polarised) on 4 vCPUs (Intel Xeon), summing to 2.5 min.", "r²SCAN+rVV10 relaxation in a fixed cell (3 atoms, 196 k-points, spin-polarised, cell with vacuum, 5 steps): 75 s on 16 vCPUs (Intel Xeon).", "r²SCAN+rVV10 relaxation in a fixed cell, 2 runs (3 atoms, 196 k-points, cell with vacuum): 28 s (3 steps) and 61 s (4 steps) on 4 vCPUs (Intel Xeon).", "r²SCAN+rVV10 single point with band energies (3 atoms, 169 k-points, bands at 115 k-points, cell with vacuum): 39 s on 4 vCPUs (Intel Xeon).", "Together these used 52 vCPU-minutes."]}}